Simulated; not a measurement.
{"formula": "TbRuAsO", "space_group": "P4/nmm", "property": "Seebeck coefficient against doping and temperature", "of": {"carriers": "holes"}, "method": {"name": "Boltzmann equation at a constant relaxation time, on HSE06's bands without spin–orbit coupling, as our own script fitted them to its levels and r²SCAN's", "program": "Our DFT code and BoltzTraP2 26.3.1", "known_error": "In our tests on five undoped semimetals at 300 K, it had the wrong sign in two, and missed the measured coefficients by 8 to 79 μV/K, while it gave another, Fe₂VAl, a false gap of about 1 eV. In later tests with our DFT code on ScAs and WSi₂, whose bands overlap by over 1 eV, it had the right signs, and missed their small coefficients by up to 7 μV/K. Our only test on a doped crystal whose bands overlap by over 0.1 eV in r²SCAN was Cu₃SbSe₄, which is really a semiconductor, and there it missed measured coefficients by up to 370 μV/K. Those tests were with spin–orbit coupling."}, "notes": ["Each mass is that of one parabolic band with as many holes and the same conductivity or Seebeck coefficient. Those are of the holes alone, and count the undoped crystal's own among them. The Seebeck mass is null where no such band was found.", "While one sign of carrier conducts, the coefficient depends on how the relaxation time changes with energy, and not on its length. The second set of values has scattering in proportion to the density of states, which in doped crystals missed measurements by more, nearly always falling short, and sometimes had the wrong sign. Among undoped semimetals it had the measured sign in CoSi, NbP, NbAs, TaAs and ScAs, but on r²SCAN's bands not in Fe₂VAl.", "Doping only moves the Fermi level in the static crystal's bands, which is crude at 10²¹ per cm³. Phonon drag and polarons are left out, and whether the crystal can be so doped or so heated isn't calculated.", "The remaining notes are on the crystal's structure and ground state.", "Tb is calculated as trivalent, with its 4f electrons held in the core, so their moment and levels are left out. Its PAW file is pslibrary's, regenerated with an added f projector that was set by agreement with VASP."], "caution": "Some of these results are doubtful; see the notes after them.", "structure": {"origin_choice": 2, "cell": {"a": 4.026, "c": 8.097}, "sites": [["Tb", "2c", 0.25, 0.25, 0.3695], ["Ru", "2a", 0.75, 0.25, 0], ["As", "2c", 0.25, 0.25, 0.8359], ["O", "2b", 0.75, 0.25, 0.5]], "relaxed_in": "r²SCAN", "starting_structure": "a measured one from the Crystallography Open Database"}, "values": {"net_doping_per_cm3": [1e+18, 1e+19, 1e+20, 1e+21], "seebeck_coefficient_microvolt_per_K": {"300 K": [2, 2, 2, -4], "600 K": [2, 2, 2, -3], "900 K": [4, 4, 4, 2]}, "seebeck_coefficient_with_scattering_by_density_of_states_microvolt_per_K": {"300 K": [-4, -4, -4, -14], "600 K": [-17, -17, -17, -24], "900 K": [-23, -23, -24, -31]}, "seebeck_coefficient_by_axis_microvolt_per_K": {"a": {"300 K": [2, 2, 2, -4], "600 K": [2, 2, 2, -3], "900 K": [4, 4, 4, 2]}, "c": {"300 K": [-8, -8, -8, -11], "600 K": [-17, -17, -17, -13], "900 K": [-21, -21, -20, -6]}}, "conductivity_over_relaxation_time_1e18_per_ohm_m_s": {"300 K": [170, 170, 170, 170], "600 K": [170, 170, 170, 160], "900 K": [160, 160, 160, 160]}, "conductivity_over_relaxation_time_by_axis_1e18_per_ohm_m_s": {"a": {"300 K": [250, 250, 250, 250], "600 K": [250, 250, 250, 250], "900 K": [240, 240, 240, 240]}, "c": {"300 K": [3.2, 3.2, 3.1, 2.8], "600 K": [3.2, 3.2, 3.1, 2.9], "900 K": [3.3, 3.3, 3.3, 3.0]}}, "undoped_seebeck_coefficient_microvolt_per_K": {"300 K": 2, "600 K": 2, "900 K": 4}, "undoped_seebeck_coefficient_with_scattering_by_density_of_states_microvolt_per_K": {"300 K": -4, "600 K": -17, "900 K": -23}, "undoped_seebeck_coefficient_by_axis_microvolt_per_K": {"a": {"300 K": 2, "600 K": 2, "900 K": 4}, "c": {"300 K": -8, "600 K": -17, "900 K": -21}}, "undoped_conductivity_over_relaxation_time_1e18_per_ohm_m_s": {"300 K": 170, "600 K": 170, "900 K": 160}, "undoped_conductivity_over_relaxation_time_by_axis_1e18_per_ohm_m_s": {"a": {"300 K": 250, "600 K": 250, "900 K": 240}, "c": {"300 K": 3.2, "600 K": 3.2, "900 K": 3.3}}, "undoped_carriers_of_each_sign_per_cm3": {"300 K": 1.7e+21, "600 K": 1.7e+21, "900 K": 1.7e+21}, "fermi_level_below_the_valence_band_top_eV": {"300 K": [0.41, 0.41, 0.42, 0.51], "600 K": [0.41, 0.41, 0.42, 0.5], "900 K": [0.4, 0.4, 0.41, 0.49]}, "conductivity_mass_in_electron_masses": {"300 K": [0.6, 0.61, 0.61, 0.73], "600 K": [0.63, 0.63, 0.64, 0.76], "900 K": [0.67, 0.68, 0.69, 0.79]}, "seebeck_mass_in_electron_masses": {"300 K": [0.81, 0.81, 0.77, null], "600 K": [0.71, 0.71, 0.69, 0.53], "900 K": [0.77, 0.77, 0.77, 0.76]}, "highest_power_factor_over_relaxation_time_1e10_W_per_m_K2_s": {"300 K": 0.086, "600 K": 0.079, "900 K": 0.25}, "doping_at_that_power_factor_per_cm3": {"300 K": 1e+17, "600 K": 1e+17, "900 K": 1e+17}, "seebeck_coefficient_at_that_power_factor_microvolt_per_K": {"300 K": 2, "600 K": 2, "900 K": 4}, "overlap_of_these_bands_eV": 0.91}, "ground_state": {"method": "r²SCAN", "program": "our DFT code", "energy_above_hull_meV_per_atom": 0, "magnetic_order_without_4f_moments": "none"}, "notes_on_the_results": {"notes": ["The bands are r²SCAN's, corrected by a fit to HSE06's own levels at 100 k-points. Near the edges the fit misses a point that is left out of it by about 21 meV, on average.", "The bands have an overlap of 0.91 eV, against an overlap of 0.79 eV in r²SCAN. A narrow gap or an overlap can change much with the method, and these results with it. The 4f electrons of Tb are held in the core. That leaves out their moments, which would scatter the carriers, and their levels, which may lie in the gap and trap them.", "Within 0.3 eV of their top, the valence bands have maxima at Z (one valley, shared by 2 bands). Near the valence band's top the fit misses one of HSE06's own levels by 86 meV, so a valley there may be only the fit's, and the holes' masses and coefficients may be well off. Valleys with a barrier of under 15 meV between them count as one.", "These bands leave out spin–orbit coupling, which our DFT code can't give with the PAW files that we made to hold 4f in the core. It would change the coefficient wherever it splits or moves a band's edge, and may well split the holes', which several bands share. In VASP's r²SCAN, the bands have an overlap of 0.87 eV with it, and an overlap of 0.77 eV without.", "BoltzTraP2 interpolated the bands from 694 k-points that symmetry leaves distinct, and misses further points in and around the overlap by about 6 meV.", "If the real crystal has a gap, even HSE06 may leave it too narrow or closed, since the structure was relaxed without one, which can move the bonds that set it.", "The undoped crystal's own electrons and holes change the coefficient by 10 μV/K or more up to 10²¹ per cm³ at 300 K, up to 10²¹ at 600 K and up to 10²¹ at 900 K, and the second set's often at heavier doping and lower temperature too. Those values, of which some even have their sign reversed, hang on the overlap, and on giving electrons and holes the same relaxation time.", "The undoped values hang on the overlap, and the coefficient above all on the assumption that electrons and holes have the same relaxation time. At 300, 600 and 900 K the two sets disagree even in its sign, so the bands alone don't settle it.", "The values without an axis are for grains of all orientations side by side. It can conduct under 5% as well along c as it does at best, so the coefficient there is of little use, and a few carriers of the other sign can set it.", "The highest power factor is sought among the dopings of 10¹⁷ to 10²¹ per cm³ that give the coefficient the carriers' own sign, and leave the Fermi level within 0.5 eV of the overlap. At 300, 600 and 900 K it is still rising at one of those limits. At 300, 600 and 900 K its coefficient is under 100 μV/K in size, so the carriers' own conduction of heat would leave a poor thermoelectric."]}, "run_times": {"this_property": ["Our DFT code, r²SCAN single point with band energies, 5 runs (8 atoms, 384 k-points): from 12 s (bands at 12 k-points) to 23 s (bands at 78 k-points) on 4 vCPUs (AMD EPYC), summing to 82 s.", "Our DFT code, r²SCAN single point with band energies, 3 runs (8 atoms, 384 k-points): from 7 s (bands at 258 k-points) to 9 s (bands at 249 k-points) on 16 vCPUs (AMD EPYC), summing to 25 s.", "Gaussian-process model of a hybrid's correction to the bands, 5 runs: 2 s each on 4 vCPUs (Intel Xeon), summing to 10 s.", "Our DFT code, HSE06 single point with band energies, 4 runs (8 atoms, 75 k-points, light settings): from 2.3 min (bands at 20 k-points) to 3.2 min (bands at 28 k-points) on 16 vCPUs (AMD EPYC), summing to 11 min.", "BoltzTraP2, band interpolation and Boltzmann transport (8 atoms, 7 bands, 694 irreducible k-points): 19 s on 4 vCPUs (Intel Xeon).", "BoltzTraP2, band interpolation and search for valleys (8 atoms, 7 bands, 694 irreducible k-points): 19 s on 4 vCPUs (Intel Xeon).", "Together these used 3.3 vCPU-hours."]}}